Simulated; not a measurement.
{"formula": "Mg2NiNb2O8", "space_group": "C2/c", "property": "band gap and magnetic moments under pressure", "method": {"name": "r²SCAN+U (U = 2.4 eV on Ni), from cells of slightly less and more volume with the shape and atoms relaxed, at 0 K", "program": "dft", "known_error": "In our tests of r²SCAN on nine mostly stiff crystals without moments, the gap's dE/d ln V was on average 1.0 eV from the measured one and its dE/dP 7 meV per GPa, though a soft crystal's error per GPa can be many times that, and those tests say nothing of a magnet's slopes."}, "notes": ["The remaining notes are on the crystal's structure and ground state.", "In our tests on oxides of divalent Mn or Ni, the gap in r²SCAN with a U was mostly too narrow, by up to 1.8 eV.", "r²SCAN+U can choose the wrong magnetic order, or give one to a crystal that really has none."], "caution": "Some of these results are doubtful; see the notes after them.", "structure": {"cell": {"a": 18.766, "b": 5.921, "c": 5.117, "beta": 90.69}, "sites": [["Mg", "8f", 0.2292, 0.1409, 0.253], ["Ni", "4e", 0, 0.1454, 0.25], ["Nb", "8f", 0.1141, 0.3297, 0.7551], ["O", "8f", 0.0581, 0.121, 0.9155], ["O", "8f", 0.0692, 0.3878, 0.4162], ["O", "8f", 0.1868, 0.3964, 0.0415], ["O", "8f", 0.19, 0.145, 0.6142]], "relaxed_in": "r²SCAN+U (U = 2.4 eV on Ni)", "starting_structure": "a calculated one from the Materials Project"}, "values": {"gap_slope_with_pressure_meV_per_GPa": null, "gap_slope_with_log_volume_eV": null, "least_direct_gap_slope_with_log_volume_eV": 3.49, "log_moment_slope_with_log_volume": -0.03, "hydrostatic_bulk_modulus_GPa": 155}, "ground_state": {"method": "r²SCAN+U", "program": "dft", "energy_above_hull_meV_per_atom": 26, "band_gap_eV": 3.49, "magnetic_order": "ferromagnetic", "kind_of_order_is_decided_in_this_method": false}, "notes_on_the_results": {"notes": ["With 2% less and more volume (steps of 0.02 in ln V), and the shape and atoms relaxed, in the same magnetic order, the pressure changes by +3.25 and −2.96 GPa, which is a bulk modulus of 155 GPa. Each 1% of volume changes a by 0.38%, b by 0.32% and c by 0.30%, and the angles too.", "The r²SCAN+U gap changes by −50 meV when squeezed and by +18 meV when stretched. Those make no single slope, as the bottom of the conduction bands moves to another k-point when squeezed. The squeezed side alone gives a dE/d ln V of 2.50 eV and the stretched side 0.90, and neither counts as a result.", "The least direct gap changes by −73 meV when squeezed and by +67 meV when stretched, so its dE/d ln V is 3.49 eV and its dE/dP is −22.4 meV per GPa.", "The integral of the spin density's size, which is 0.16 μB per atom, changes by +0.06% when squeezed and by −0.06% when stretched, so d ln m/d ln V is −0.03. The net moment doesn't change.", "The remaining notes are on the crystal's structure and ground state.", "The magnetic order is undecided, since the lowest states are too close to rank with confidence."]}, "run_times": {"this_property": ["r²SCAN+U relaxation in a fixed cell, 7 runs (26 atoms, 128 k-points, spin-polarised): from 26 s (1 step) to 75 s (6 steps) on 16 vCPUs (AMD EPYC), summing to 6.5 min.", "r²SCAN+U single point with band energies, 3 runs (26 atoms, 128 k-points, spin-polarised): from 31 s (bands at 64 k-points) to 38 s (bands at 63 k-points) on 16 vCPUs, summing to 1.7 min.", "Together these used 2.2 vCPU-hours."]}}